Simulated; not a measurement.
{"material": "amorphous Ni₅₂W₃₆N₁₂", "family": "amorphous metals", "design": {"base": "Ni", "second": "W", "second_percent": 36, "third": "N", "third_percent": 12, "fourth": null, "fourth_percent": 0}, "nominal_atomic_percent": {"N": 12.0, "Ni": 52.0, "W": 36.0}, "method": "The learned potential PET-MAD-S 1.6 cooled 6 melts of about 100 atoms (starting temperature 3500 to 4000 K) at 78 to 87 K/ps, with its pressure corrected to DFT's, to 45% of their starting temperature, and then to 300 K in a few ps. r²SCAN then relaxed each glass's atoms and volume at 0 K. Where there is nitrogen, springs keep its atoms from pairing while a cell is hot, so a real melt might lose that nitrogen as gas. So fast a quench leaves more disorder than a real glass has, and the composition may really crystallise or unmix. VASP then calculated the cells in r²SCAN at one k-point, without spin. A cell counts as relaxed if no force is over 0.15 eV/Å. For the moduli, our DFT code relaxed the atoms of each cell further, to a tolerance of 0.01 eV/Å, in r²SCAN at one k-point, at VASP's volume and with spin treated as in VASP. In the cells that gave moduli, no atom moved by more than 0.10 Å. Our DFT code then relaxed the atoms again under each of six strains, at ±1%. A cell gives no moduli if an atom then moves by over 0.15 Å. The cells that stay elastic may be stiffer than the others. A standard error from two or three cells can be far too small. One k-point is coarse for a metal, so a finer mesh could move the moduli either way. The moduli are Voigt's averages, an upper bound. Neighbours are counted within the mean of their solid-angle shells (but within 0.4 Å of the sum of their covalent radii for a pair with N), and their means are over the atoms. The mean bond length averages each kind of bond's median. In the list of neighbours alone, the pairs of W with any metal are instead counted up to the first minimum in each pair's radial distribution function, pooled over our metallic glasses: 3.42 Å for Ni–W and 3.74 Å for W–W. Those minima are broad, and cutoffs that were 0.1 Å shorter would lower the count around W by 3%. The longest of those pairs needn't touch. Of the pairs that lie beyond the solid-angle shells, 36% are of two metal atoms that are bonded to the same N atom, and so are second neighbours, as in a nitride. The solid-angle shells leave out a large atom's furthest neighbours, so the mean coordination number is under this list's average of 11.8, and the mean bond length is shorter than it would be over this list's pairs. Counts up to those minima weren't in the check against measurements. The formation energy is from the elements' crystals and molecules, whose runs had their own cutoff and k-meshes, with no correction.", "check_against_measurements": {"summary": "Against measurements on amorphous metals, this method's mean error, and its root-mean-square error in a change, were: density 3% high and 9% (31 cases); Young's modulus 9% low and 17% (58 cases, and 2 with no value). Over amorphous materials of all sorts, they were 1% high and 2% for 50 bond lengths, and 1% high and 13% for 53 coordination numbers. No formation energy or thermal conductivity was compared. Magnetisations were compared almost only for alloys rich in Fe, Co and Ni. The spins start parallel, so a dilute alloy can keep a moment here and really be no ferromagnet, as Co₄₅Y₅₅ did, with 0.12 T. Moduli for which DFT relaxed the atoms under strain, as here, weren't compared with measurements. In those that were, a learned potential proposed how the atoms shift, which relaxes them less fully, and so gives stiffer values. So this record's method is probably further below measured moduli, on average, than that comparison shows.", "properties": {"density": {"bar": "missed, with an error in a change of 9%, against a bar of 5.5% and 80% for predicting no change", "least_change_taken_as_resolved": "10%"}, "Young's modulus": {"bar": "unchecked", "least_change_taken_as_resolved": "22%"}}}, "density_g_per_cm3": {"mean": 13.347, "standard_error": 0.017, "cells": 5}, "youngs_modulus_gpa": {"mean": 151.266, "standard_error": 2.296, "cells": 3}, "mean_coordination": {"mean": 10.916, "standard_error": 0.087, "cells": 5}, "mean_bond_length_angstrom": {"mean": 2.564, "standard_error": 0.006, "cells": 5}, "formation_energy_ev_per_atom": {"mean": 0.117, "standard_error": 0.005, "cells": 5}, "reuss_lower_bound_on_youngs_modulus_gpa": 141.287, "neighbours": {"N": {"Ni": {"number": 1.433, "median_distance_angstrom": 1.943}, "W": {"number": 3.35, "median_distance_angstrom": 2.038}}, "Ni": {"N": {"number": 0.331, "median_distance_angstrom": 1.943}, "Ni": {"number": 5.846, "median_distance_angstrom": 2.501}, "W": {"number": 5.338, "median_distance_angstrom": 2.645}}, "W": {"N": {"number": 1.117, "median_distance_angstrom": 2.038}, "Ni": {"number": 7.711, "median_distance_angstrom": 2.645}, "W": {"number": 5.8, "median_distance_angstrom": 2.989}}}, "notes_on_the_results": {"remarks": ["Cell 4 gave no relaxation. The relaxation stalled.", "Cell 5 gave no elastic constants. An atom moved by over 0.15 Å under a strain of 1%, which doesn't count as elastic.", "Cell 6 gave no elastic constants. An atom moved by over 0.15 Å under a strain of 1%, which doesn't count as elastic."]}, "run_times": ["tight r²SCAN relaxation in our DFT code, 5 runs (100 atoms): 30 to 112 s each on 16 vCPUs (AMD EPYC, Intel Xeon).", "r²SCAN relaxations in our DFT code at a strain of each sign, 22 runs (100 atoms): 61 to 251 s each on 16 vCPUs (AMD EPYC, Intel Xeon)."]}